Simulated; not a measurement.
{"formula": "LuBe13", "space_group": "Fm-3c", "property": "optical response and colour of a metal", "method": {"name": "r²SCAN", "program": "dft", "known_error": "In our tests on 21 metals, its reflectance near 633 nm missed the measured one by 4 percentage points in the median, but by 19 to 28 in copper, TiN and AuAl₂, and in an earlier test by 38 in VN."}, "notes": ["The spectrum is that of independent particles, without local fields or spin–orbit coupling. The free electrons' damping isn't calculated, but taken as 0.1 eV. The transitions between bands are smeared by 0.1 eV, and their lifetimes, which would smooth peaks and dips, are left out.", "A reflectance is a flat surface's at normal incidence, and the colour is that of its mirror reflection in daylight. They and ε are means over polarisations. The film is free-standing and has that mean ε, and the sunlight is AM1.5G. The sphere is far smaller than the wavelength, and a value for a range is a mean over photon energy.", "The lowest plasmon is taken as the first energy at which ε₁ rises through zero with an ε₂ under 2, or under 5 if that zero is sharp. The strongest peak of energy loss can lie far higher. Over 8 eV ε₁ often grazes zero, so the plasmon can be many eV wide, and another zero could have counted. Its energy hasn't been tested against measurement."], "values": {"unscreened_plasma_energy_of_free_electrons_eV": 4.27, "lowest_plasmon_eV": 18.24, "interband_onset_eV": null, "reflectance_percent": {"450 nm": 45, "550 nm": 49, "633 nm": 48, "650 nm": 48}, "permittivity_at_633_nm": {"ε1": 4.3, "ε2": 18}, "interband_ε2": {"0.5 eV": 57, "0.75 eV": 19, "1 eV": 13, "1.25 eV": 15, "1.5 eV": 14, "2 eV": 18, "3 eV": 14, "5 eV": 12}, "colour_CIELAB": {"L*": 75, "a*": -1, "b*": 4, "C*": 4}, "sunlight_absorbed_by_an_opaque_piece_percent": 45, "daylight_through_a_10_nm_film_percent": 27, "absorption_of_a_small_sphere_in_water_um2_per_um3": {"400 to 700 nm": 15, "700 to 1350 nm": 8.3}, "mean_interband_ε2_from_800_to_2500_nm": 18}, "structure": {"cell": {"a": 10.099}, "sites": [["Lu", "8a", 0.25, 0.25, 0.25], ["Be", "8b", 0, 0, 0], ["Be", "96i", 0, 0.1147, 0.177]], "relaxed_in": "r²SCAN", "starting_structure": "a calculated one from the Materials Project"}, "ground_state": {"method": "r²SCAN", "program": "dft", "energy_above_hull_meV_per_atom": 0, "magnetic_order": "none"}, "notes_on_the_results": {"notes": ["The mean ε₁ first rises through zero at 1.43 eV, but with an ε₂ of 14 that is too damped to count as a plasmon. The lowest zero that is sharp, or has little loss, is the plasmon at 18.24 eV.", "Up to 8 eV, the mean ε₂ of the transitions between bands has local peaks of 18 at 2.0 eV and 16 at 4.0 eV. It is already over 1 at 0.3 eV, the lowest energy that is looked at, so no onset is given. A clear window, in which it stays under 1 just above the plasmon, is looked for only where the plasmon lies under 5 eV.", "The absorption of a small sphere of it in water has no strong, clear peak between 0.5 and 5 eV, but rises to 46 μm² per μm³ by 5 eV. The sphere's plasmon needs ε₁ near −3.5 and a small ε₂."]}, "run_times": {"this_property": ["r²SCAN single point with independent-particle optics (28 atoms, 6×6×6 k-mesh, 100 empty bands): 10 min on 4 vCPUs (AMD EPYC)."]}}